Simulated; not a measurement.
{"formula": "SrGeTeO6", "space_group": "P312", "property": "refractive index and optical absorption", "method": {"name": "r²SCAN by independent particles, moved to HSE06's gap, without excitons, local fields, phonons or spin–orbit coupling", "program": "dft", "known_error": "In our tests on 54 crystals with direct gaps over 1.2 eV, it missed the refractive index measured below the gap by 3% on average, while Abbe numbers were about a quarter too high, and absorption near the edge was often only half the measured."}, "notes": ["If p, d or f levels of Te form a band edge, spin–orbit coupling mixes them, which can brighten a weak or forbidden transition, though not one that parity forbids, and can shrink the spread between polarisations.", "The remaining notes are on the crystal's structure and ground state.", "The gap in r²SCAN is typically 20 to 30% too narrow, by our tests."], "structure": {"cell": {"a": 5.079, "c": 5.44}, "sites": [["Sr", "1a", 0, 0, 0], ["Ge", "1d", "1/3", "2/3", 0.5], ["Te", "1f", "2/3", "1/3", 0.5], ["O", "6l", 0.004, 0.3823, 0.6977]], "relaxed_in": "r²SCAN", "starting_structure": "a measured one from the Crystallography Open Database"}, "values": {"refractive_index_at_long_wavelengths": 1.78, "electronic_permittivity": 3.18, "refractive_index_at_589_nm": 1.81, "refractive_index_at_589_nm_by_polarisation": {"across c": 1.82, "along c": 1.77}, "birefringence_at_long_wavelengths": 0.045, "birefringence_at_589_nm": 0.048, "abbe_number": 50, "onset_of_direct_absorption_at_1_per_μm_eV": 5.51, "onset_above_band_gap_eV": 0.38, "onset_of_direct_absorption_at_10_per_μm_eV": 5.96, "direct_absorption_at_589_nm_per_μm": 0, "efficiency_of_an_ideal_solar_cell_0.5_μm_thick_by_direct_absorption_percent": 0.0}, "ground_state": {"method": "r²SCAN", "program": "dft", "energy_above_hull_meV_per_atom": 0, "magnetic_order": "none"}, "notes_on_the_results": {"notes": ["Every transition is moved up by 1.12 eV, which makes the least direct gap 5.32 eV, as in HSE06. The band gap in HSE06 is 5.13 eV, and without phonons nothing is absorbed between the two.", "The transition across r²SCAN's least direct gap, at Γ, is weak: its Kane energy 2|p|²/m is 0.09 eV, as a mean over polarisations (0.13 across c and 0.00 along c). That is summed over the 2 transitions within about 0.03 eV of the lowest. The first transition at that point whose mean Kane energy is 1 eV or more lies 0.18 eV higher.", "Some polarisation reaches 1 per μm at 5.50 eV, and at 5.60 eV all of them do, a spread of 0.10 eV. By axis, it is first reached at 5.50 eV across c and 5.60 eV along c.", "Up to 12 eV, the mean ε₂, smoothed, has peaks of 2.1 at 6.7 eV, 4.1 at 9.9 eV and 6.0 at 10.8 eV.", "The onsets share the error of HSE06's gap. In our tests on crystals other than halides to which it gave 4 to 6 eV, HSE06 missed 14 measured band gaps by 0.4 eV on average, nearly always too narrow, and 28 edges of absorption by as much, either way."]}, "run_times": {"this_property": ["HSE06 single point with band energies (9 atoms, 4×4×4 k-mesh, bands at 1 k-point): 10 s on 16 vCPUs (AMD EPYC).", "r²SCAN single point with independent-particle optics, 2 runs (9 atoms, 150 k-points): 19 s (1 k-point for the optics, 21 empty bands) and 15 min (32 empty bands) on 4 vCPUs (AMD EPYC).", "Together these used 65 vCPU-minutes."]}}